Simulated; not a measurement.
{"material": "amorphous Ta₅₃Ti₂₈Nb₁₁Si₈ oxide", "family": "optical oxide films and glasses", "design": {"base": "Ta", "second": "Si", "second_percent": 8, "third": "Nb", "third_percent": 11, "fourth": "Ti", "fourth_percent": 28}, "nominal_atomic_percent": {"Nb": 3.31, "O": 69.88, "Si": 2.41, "Ta": 15.96, "Ti": 8.43}, "method": "One cell of this glass, which learned potentials quenched from the melt and DFT then relaxed. One cell's values scatter about the glass's. Springs kept the hot anions from pairing. So fast a quench leaves more disorder than a real glass has, and the composition may really crystallise or unmix. VASP then calculated the cells in r²SCAN+rVV10 at one k-point, without spin. A cell counts as relaxed if no force is over 0.15 eV/Å. A learned potential proposes how the ions follow a strain or a field, and directions in which it slides are pinned. That can leave one cell's modulus a fifth too high. The moduli are Voigt's averages, an upper bound. Neighbours are counted within 1.32 times the cation's usual distance to its three nearest anions, and their means are over the cations. The mean bond length averages each kind of bond's median. The formation energy is from the elements' crystals and molecules, whose runs had their own cutoff and k-meshes, with no correction. The electrons' responses are plain r²SCAN's. The spectrum is of independent electrons on a finer mesh, with the empty bands raised by HSE06's shift. Tauc's line is fitted where α is 30,000 to 200,000 per cm, and no gap is given where it ends well below the cells' lowest transitions. The index is at 633 nm, from ε∞ in a finite field, with that spectrum's dispersion.", "check_against_measurements": {"summary": "Against measurements on dense films and bulk glasses of oxides and oxynitrides, this method's mean error, and its root-mean-square error in a change, were: density 1% low and 5% (45 cases); Young's modulus 18% low and 21% (29 cases); index 1% high and 3% (34 cases); dielectric constant κ 3% low and 37% (76 cases); Tauc gap 13% low and 23% (31 cases, and 1 with no value). Over amorphous materials of all sorts, they were 1% high and 2% for 50 bond lengths, and 1% high and 13% for 53 coordination numbers. No formation energy or thermal conductivity was compared.", "properties": {"density": {"bar": "met", "least_change_taken_as_resolved": "12%"}, "Young's modulus": {"bar": "missed, with an error in a change of 21% (23% among films), against a bar of 11% and 64% for predicting no change", "least_change_taken_as_resolved": "26%"}, "refractive index": {"bar": "missed, with an error in a change of 4.1% among films, against a bar of 3.5% and 19% for predicting no change", "least_change_taken_as_resolved": "7%"}, "dielectric constant κ": {"bar": "missed, with an error in a change of 37% (45% among films), against a bar of 15% and 90% for predicting no change", "least_change_taken_as_resolved": "57%"}, "Tauc gap": {"bar": "missed, with an error in a change of 23%, against a bar of 9% and 39% for predicting no change", "least_change_taken_as_resolved": "26%"}, "mean bond length": {"bar": "missed, with an error in a change of 2.7% among films, against a bar of 2% and 22% for predicting no change", "least_change_taken_as_resolved": "4%"}, "mean coordination number": {"bar": "missed, with an error in a change of 13% (15% among films), against a bar of 10% and 69% for predicting no change", "least_change_taken_as_resolved": "17%"}}}, "atoms_in_the_cell": {"Nb": 3, "O": 72, "Si": 2, "Ta": 17, "Ti": 9}, "density_g_per_cm3": 6.305, "mean_coordination": 5.645, "mean_bond_length_angstrom": 1.944, "formation_energy_ev_per_atom": -3.072, "failures": ["It gave no elastic constants. They came out unstable, which this method's noise can cause."], "structure_from_the_learned_potential": {"cubic_cell_side_angstrom": 10.964, "positions_angstrom": {"Nb": [[6.167, 10.176, 7.325], [5.17, 8.914, 10.637], [1.257, 8.369, 2.033]], "O": [[5.403, 9.113, 8.616], [8.306, 9.517, 0.335], [7.276, 10.807, 2.371], [2.216, 9.471, 8.071], [4.482, 3.962, 2.037], [0.972, 2.221, 10.166], [2.452, 5.123, 10.2], [0.638, 6.636, 1.249], [2.231, 5.631, 4.41], [6.528, 7.582, 10.59], [10.863, 0.912, 4.448], [5.532, 4.973, 10.692], [8.325, 7.194, 1.723], [8.465, 7.416, 8.141], [8.07, 5.288, 10.272], [3.569, 10.194, 10.142], [1.636, 3.487, 8.004], [5.003, 2.822, 6.33], [10.538, 8.26, 6.05], [5.774, 10.774, 0.113], [9.631, 10.528, 6.363], [7.194, 4.382, 1.571], [5.038, 8.927, 1.664], [9.27, 3.433, 4.303], [4.657, 0.191, 3.541], [6.104, 2.137, 0.543], [10.109, 9.39, 8.592], [4.268, 10.63, 6.33], [9.139, 5.051, 7.292], [1.052, 9.082, 10.913], [0.657, 8.198, 3.78], [9.493, 1.556, 1.997], [10.653, 3.812, 1.077], [2.963, 7.448, 2.211], [0.669, 5.881, 6.941], [3.821, 2.758, 10.263], [2.093, 10.06, 2.414], [10.046, 0.372, 10.158], [3.36, 5.396, 7.261], [7.471, 3.651, 6.087], [7.004, 8.965, 6.101], [5.622, 0.912, 8.562], [6.567, 3.355, 8.884], [2.746, 1.588, 5.941], [2.898, 1.136, 8.601], [6.086, 2.356, 3.348], [9.812, 7.371, 10.221], [8.809, 2.673, 10.517], [0.576, 1.0, 7.783], [7.132, 5.451, 4.179], [2.254, 4.463, 1.551], [10.359, 5.713, 4.66], [7.858, 10.255, 8.114], [5.492, 6.411, 2.014], [3.76, 7.718, 10.508], [9.338, 9.698, 3.809], [2.556, 7.561, 5.888], [6.426, 0.827, 6.049], [1.625, 7.095, 8.96], [1.523, 10.154, 5.443], [3.862, 1.012, 1.168], [4.494, 4.68, 4.384], [1.026, 1.564, 1.816], [1.057, 3.487, 3.713], [10.933, 5.081, 9.573], [5.576, 6.651, 6.261], [10.315, 9.047, 1.627], [8.355, 7.003, 5.653], [7.058, 8.39, 3.455], [3.281, 2.233, 3.651], [4.723, 7.546, 4.151], [8.523, 1.747, 7.82]], "Si": [[1.545, 2.064, 8.672], [4.534, 7.664, 2.55]], "Ta": [[7.128, 3.445, 10.669], [8.36, 9.155, 2.302], [4.44, 1.438, 5.194], [3.862, 6.21, 5.637], [9.329, 5.901, 8.989], [4.431, 0.904, 10.057], [10.433, 2.008, 0.408], [10.003, 9.173, 10.568], [10.532, 2.38, 3.431], [8.714, 5.038, 5.362], [6.722, 2.434, 7.193], [2.421, 10.844, 6.878], [3.852, 4.321, 0.233], [9.68, 0.323, 8.158], [5.75, 0.799, 2.104], [7.031, 6.252, 0.857], [0.804, 6.84, 5.347]], "Ti": [[2.575, 0.846, 2.429], [0.821, 5.118, 0.403], [2.294, 8.534, 9.642], [1.824, 5.325, 8.26], [8.837, 8.574, 6.887], [10.692, 10.006, 4.944], [2.73, 4.107, 3.356], [6.672, 7.378, 4.926], [5.923, 4.201, 3.211]]}}, "structure_relaxed_by_dft": {"cubic_cell_side_angstrom": 10.956, "positions_angstrom": {"Nb": [[6.154, 10.171, 7.31], [5.201, 8.907, 10.625], [1.24, 8.365, 2.039]], "O": [[5.392, 9.127, 8.614], [8.314, 9.488, 0.321], [7.286, 10.787, 2.363], [2.224, 9.441, 8.07], [4.494, 3.958, 2.044], [0.966, 2.242, 10.147], [2.412, 5.082, 10.207], [0.613, 6.623, 1.254], [2.215, 5.627, 4.431], [6.547, 7.573, 10.585], [10.839, 0.932, 4.371], [5.544, 4.963, 10.689], [8.36, 7.171, 1.727], [8.462, 7.4, 8.126], [8.071, 5.297, 10.269], [3.569, 10.196, 10.164], [1.614, 3.497, 7.968], [4.975, 2.826, 6.318], [10.513, 8.277, 6.043], [5.802, 10.766, 0.085], [9.635, 10.569, 6.339], [7.193, 4.366, 1.573], [5.02, 8.947, 1.659], [9.231, 3.45, 4.226], [4.691, 0.169, 3.571], [6.115, 2.123, 0.536], [10.081, 9.39, 8.557], [4.264, 10.596, 6.337], [9.14, 5.019, 7.279], [1.066, 9.088, 10.916], [0.652, 8.18, 3.788], [9.508, 1.469, 1.96], [10.644, 3.755, 1.212], [2.952, 7.451, 2.189], [0.616, 5.971, 7.018], [3.811, 2.756, 10.296], [2.071, 10.054, 2.438], [10.034, 0.364, 10.134], [3.332, 5.413, 7.275], [7.456, 3.659, 6.047], [6.991, 8.954, 6.09], [5.622, 0.921, 8.547], [6.553, 3.375, 8.861], [2.734, 1.56, 5.921], [2.903, 1.143, 8.593], [6.085, 2.344, 3.338], [9.842, 7.364, 10.187], [8.82, 2.703, 10.492], [0.585, 0.991, 7.778], [7.118, 5.462, 4.153], [2.261, 4.48, 1.575], [10.38, 5.698, 4.682], [7.858, 10.254, 8.095], [5.483, 6.421, 2.0], [3.788, 7.701, 10.485], [9.312, 9.646, 3.832], [2.56, 7.575, 5.882], [6.415, 0.83, 6.038], [1.598, 7.074, 9.045], [1.513, 10.137, 5.44], [3.881, 0.984, 1.187], [4.492, 4.677, 4.389], [1.056, 1.547, 1.758], [1.083, 3.463, 3.724], [10.9, 5.021, 9.626], [5.58, 6.631, 6.269], [10.314, 9.064, 1.623], [8.347, 6.987, 5.64], [7.032, 8.364, 3.426], [3.308, 2.224, 3.636], [4.704, 7.538, 4.151], [8.489, 1.76, 7.796]], "Si": [[1.544, 2.075, 8.653], [4.524, 7.669, 2.544]], "Ta": [[7.112, 3.458, 10.649], [8.363, 9.136, 2.297], [4.444, 1.41, 5.184], [3.862, 6.202, 5.641], [9.342, 5.889, 8.974], [4.431, 0.912, 10.052], [10.407, 1.982, 0.376], [10.021, 9.171, 10.54], [10.514, 2.428, 3.357], [8.711, 5.047, 5.353], [6.694, 2.456, 7.173], [2.41, 10.83, 6.885], [3.846, 4.342, 0.254], [9.654, 0.342, 8.131], [5.748, 0.779, 2.095], [7.042, 6.245, 0.868], [0.796, 6.864, 5.367]], "Ti": [[2.561, 0.851, 2.437], [0.789, 5.082, 0.451], [2.309, 8.523, 9.652], [1.796, 5.328, 8.277], [8.837, 8.582, 6.893], [10.684, 10.051, 4.919], [2.748, 4.114, 3.38], [6.661, 7.372, 4.919], [5.945, 4.187, 3.21]]}}, "run_times": ["melt and quench on the learned potential PET-MAD-S 1.6 (with VASP's single points, to correct its pressure), 6 runs (96 to 103 atoms): 9,249 to 10,541 s each on 4 vCPUs (AMD EPYC).", "r²SCAN+rVV10 relaxation in VASP, 6 runs (96 to 103 atoms): 1,151 to 4,653 s each on 16 vCPUs (AMD EPYC).", "r²SCAN response to a field in VASP, 4 runs (96 to 100 atoms): 1,107 to 2,611 s each on 16 vCPUs (AMD EPYC, Intel Xeon).", "r²SCAN+rVV10 force constants in VASP, 4 runs (96 to 100 atoms): 476 to 704 s each on 16 vCPUs (AMD EPYC, Intel Xeon).", "r²SCAN+rVV10 elastic constants in VASP, 5 runs (96 to 100 atoms): 1,037 to 2,037 s each on 16 vCPUs (AMD EPYC).", "HSE06 levels in VASP, 4 runs (96 to 100 atoms): 189 to 343 s each on 16 vCPUs (AMD EPYC).", "r²SCAN optical spectrum in VASP, 4 runs (96 to 100 atoms): 587 to 1,101 s each on 16 vCPUs (AMD EPYC, Intel Xeon).", "r²SCAN+rVV10 elastic constants in VASP, with no result: 1,720 s on 16 vCPUs (AMD EPYC)."]}